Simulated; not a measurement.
{"formula": "K4HgAs2", "space_group": "R-3m", "property": "effective masses", "method": {"name": "r²SCAN+rVV10 without spin–orbit coupling or phonons, as the bare bands' conductivity masses, averaged over each edge's carriers at 300 K", "program": "The DFT code and BoltzTraP2 26.3.1", "known_error": "We have no test on bands as narrow as its holes', whose masses depend strongly on the functional, and whose real carriers often hop as small polarons, while in our tests the electrons' masses of 12 semiconductors were 8% off HSE06's."}, "notes": ["A carrier's mass is the harmonic mean over directions.", "The distance to the next band is the least at one k-point, among the states within 0.1 eV of the edge.", "Coordinates of k are in the reciprocal axes of the conventional cell.", "The remaining notes are on the crystal's structure and ground state.", "Without spin–orbit coupling, a narrow gap in r²SCAN+rVV10 of a compound of Sb, Te, Hg or Tl can be too wide as well as too narrow."], "values": {"electron_mass_mₑ": 0.28, "electron_masses_by_direction_mₑ": {"in the ab plane": 0.33, "along c": 0.22}, "electron_density_of_states_mass_mₑ": 0.28, "effective_density_of_conduction_states_at_300_K_per_cm3": 3.8e+18, "conduction_bottom_at": "Γ", "distance_to_the_next_conduction_band_eV": 1.75, "hole_mass_mₑ": 3.6, "hole_masses_by_direction_mₑ": {"in the ab plane": 2.7, "along c": 10}, "hole_density_of_states_mass_mₑ": 8.8, "effective_density_of_valence_states_at_300_K_per_cm3": 6.6e+20, "valence_top_at": "zone-boundary point k = (0, 0.5, 1)", "distance_to_the_next_valence_band_eV": 0.0}, "structure": {"cell": {"a": 5.7, "c": 27.749}, "sites": [["K", "6c", 0, 0, 0.2073], ["K", "6c", 0, 0, 0.3878], ["Hg", "3a", 0, 0, 0], ["As", "6c", 0, 0, 0.0894]], "relaxed_in": "r²SCAN+rVV10", "starting_structure": "a measured one from the Crystallography Open Database"}, "ground_state": {"method": "r²SCAN+rVV10", "program": "dft", "energy_above_hull_meV_per_atom": 0, "magnetic_order": "none"}, "run_times": {"this_property": ["r²SCAN+rVV10 single point with band energies, 2 runs (7 atoms, 32 k-points): 9 s (bands at 32 k-points) and 10 s (bands at 31 k-points) on 4 vCPUs (AMD EPYC).", "r²SCAN+rVV10 single point with band energies, 4 runs (7 atoms, 32 k-points): from 9 s (bands at 200 k-points) to 12 s (bands at 320 k-points) on 16 vCPUs (AMD EPYC), summing to 43 s.", "BoltzTraP2, band interpolation and Boltzmann transport (7 atoms, 3 bands, 479 irreducible k-points): 14 s on 4 vCPUs (Intel Xeon).", "Together these used 14 vCPU-minutes."]}}